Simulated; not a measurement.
{"formula": "FeAs3O9", "space_group": "Cc", "property": "effective masses", "method": {"name": "r²SCAN+U without spin–orbit coupling or phonons, as the bare bands' conductivity masses, averaged over each edge's carriers at 300 K", "program": "The DFT code and BoltzTraP2 26.3.1"}, "notes": ["A carrier's mass is the harmonic mean over directions.", "The distance to the next band is the least at one k-point, among the states within 0.1 eV of the edge.", "The moments are held in their order, which a real crystal may have lost at 300 K. Another order, even of nearly the same energy, can halve or double a heavy mass.", "Values are capped at 50 mₑ. A heavier mass is only rough, and the interpolation's noise can make it far too light.", "These masses can depend strongly on the U, and with the same U two codes differed by a quarter in one of our tests. Real carriers in such a crystal may hop as small polarons, which are left out.", "Coordinates of k are in the reciprocal axes of the conventional cell.", "The remaining notes are on the crystal's structure and ground state.", "In our tests on oxides, the gap in r²SCAN with a U missed measured ones by 0.5 eV on average, and was about as often too wide as too narrow.", "r²SCAN+U can choose the wrong magnetic order, or give one to a crystal that really has none."], "caution": "Some of these results are doubtful; see the notes after them.", "structure": {"cell": {"a": 13.671, "b": 6.713, "c": 9.796, "beta": 127.26}, "sites": [["Fe", "4a", 0, 0.2339, 0], ["As", "4a", 0.132, 0.105, 0.8184], ["As", "4a", 0.2386, 0.454, 0.724], ["As", "4a", 0.3665, 0.0793, 0.6778], ["O", "4a", 0.0164, 0.1055, 0.829], ["O", "4a", 0.1256, 0.0507, 0.1839], ["O", "4a", 0.1426, 0.345, 0.7632], ["O", "4a", 0.1506, 0.3857, 0.0702], ["O", "4a", 0.2601, 0.2688, 0.6186], ["O", "4a", 0.2785, 0.0911, 0.0129], ["O", "4a", 0.3644, 0.4708, 0.4084], ["O", "4a", 0.4031, 0.029, 0.3538], ["O", "4a", 0.4758, 0.1673, 0.6714]], "relaxed_in": "r²SCAN+U (U = 2.5 eV on Fe)", "starting_structure": "a calculated one from the Alexandria database"}, "values": {"electron_mass_mₑ": 32, "electron_masses_by_direction_mₑ": {"along a": 15, "along b": "over 50", "normal to the ab plane": "over 50"}, "electron_density_of_states_mass_mₑ": 17, "effective_density_of_conduction_states_at_300_K_per_cm3": 1.8e+21, "conduction_bottom_at": "zone-boundary point k = (0.5, 0.5, 0)", "distance_to_the_next_conduction_band_of_its_spin_eV": 0.01, "hole_mass_mₑ": 4.3, "hole_masses_by_direction_mₑ": {"at 8° from a": 2.4, "along b": 5.9, "at 8° from the normal to the ab plane": 9.1}, "hole_density_of_states_mass_mₑ": 5.3, "effective_density_of_valence_states_at_300_K_per_cm3": 3e+20, "valence_top_at": "Γ", "distance_to_the_next_valence_band_of_its_spin_eV": 0.11}, "ground_state": {"method": "r²SCAN+U", "program": "dft", "energy_above_hull_meV_per_atom": 23, "magnetic_order": "antiferromagnetic"}, "notes_on_the_results": {"notes": ["Electrons, whose edge lies at the zone-boundary point k = (0.5, 0.5, 0): 14.9 mₑ along a, 53 along b and 130 normal to the ab plane, with a harmonic mean of 32.0. Their density-of-states mass, with all bands and valleys, is 17.3 mₑ. At the edge's own wavevector, the next band of its spin lies 0.06 eV higher. Among the states within 0.1 eV of the edge, that vertical distance falls to about 0.01 eV."], "on_the_method": {"known_error": "We have no test on magnets or on bands as narrow as its electrons' and holes', whose masses depend strongly on the functional and the U, and whose real carriers often hop as small polarons."}}, "run_times": {"this_property": ["r²SCAN+U single point with band energies, 5 runs (26 atoms, 120 k-points, spin-polarised): from 1.8 min (bands at 74 k-points) to 3.9 min (bands at 320 k-points) on 16 vCPUs (AMD EPYC), summing to 14 min.", "BoltzTraP2, band interpolation and Boltzmann transport (26 atoms, 14 bands, 528 irreducible k-points): 11 s on 4 vCPUs (AMD EPYC).", "Together these used 3.8 vCPU-hours."]}}